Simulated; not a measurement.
{"material": "amorphous Ge₂₇In₁₈Se₂₉Te₂₆", "family": "infrared chalcogenide glasses", "design": {"base": "Ge", "second": "In", "second_percent": 18, "third": "Te", "third_percent": 26, "fourth": "Se", "fourth_percent": 29}, "nominal_atomic_percent": {"Ge": 27.0, "In": 18.0, "Se": 29.0, "Te": 26.0}, "method": "One cell of this glass, which learned potentials quenched from the melt and DFT then relaxed. One cell's values scatter about the glass's. The melts were cooled under a load, which was chosen to bring six trial glasses near their measured densities. So fast a quench leaves more disorder than a real glass has, and the composition may really crystallise or unmix. VASP then calculated the cells in r²SCAN+rVV10 at one k-point, without spin. A cell counts as relaxed if no force is over 0.15 eV/Å. A learned potential proposes how the ions follow a strain or a field, and directions in which it slides are pinned. That can leave one cell's modulus a fifth too high. The moduli are Voigt's averages, an upper bound. Neighbours are counted within 0.4 Å of the sum of their covalent radii but not across four-membered rings, and their means are over the atoms. The mean bond length averages each kind of bond's median. The formation energy is from the elements' crystals and molecules, whose runs had their own cutoff and k-meshes, with no correction. The electrons' responses are plain r²SCAN's. The spectrum is of independent electrons on a finer mesh, with the empty bands raised by HSE06's shift. Tauc's line is fitted where α is 100,000 to 400,000 per cm. The index is at 1550 nm, from that spectrum alone. The index leaves out the defects' absorption, below the Tauc gap or under 0.25 eV in r²SCAN. A nearly gapless cell's index can be a fifth from the others'.", "check_against_measurements": {"summary": "Against measurements on chalcogenide films and glasses, this method's mean error, and its root-mean-square error in a change, were: density 3% low and 4% (32 cases, and 1 with no value); Young's modulus 14% low and 20% (32 cases); index 7% high and 11% (18 cases); dielectric constant κ 4% high and 24% (8 cases, and 2 with no value); Tauc gap 22% low and 29% (27 cases). Over amorphous materials of all sorts, they were 1% high and 2% for 50 bond lengths, and 1% high and 13% for 53 coordination numbers. Between like materials the Tauc gap did no better than predicting no change. There were too few cases to judge dielectric constant κ. No formation energy or thermal conductivity was compared.", "properties": {"density": {"bar": "met", "least_change_taken_as_resolved": "10%"}, "Young's modulus": {"bar": "missed, with an error in a change of 20%, against a bar of 13% and 44% for predicting no change", "least_change_taken_as_resolved": "22%"}, "refractive index": {"bar": "missed, with an error in a change of 11%, against a bar of 3.5% and 22% for predicting no change", "least_change_taken_as_resolved": "13%"}, "mean bond length": {"bar": "missed, with an error in a change of 2.7% among films, against a bar of 2% and 22% for predicting no change", "least_change_taken_as_resolved": "4%"}, "mean coordination number": {"bar": "missed, with an error in a change of 13% (15% among films), against a bar of 10% and 69% for predicting no change", "least_change_taken_as_resolved": "17%"}}, "failed": {"Tauc gap, between like materials": "an error in a change of 29%, against a bar of 9% and 24% for predicting no change"}}, "atoms_in_the_cell": {"Ge": 27, "In": 18, "Se": 29, "Te": 26}, "density_g_per_cm3": 5.324, "youngs_modulus_gpa": 28.795, "mean_coordination": 3.18, "mean_bond_length_angstrom": 2.687, "formation_energy_ev_per_atom": -0.202, "refractive_index": 3.825, "tauc_gap_ev": 0.621, "bulk_modulus_gpa": 22.507, "shear_modulus_gpa": 11.189, "hse06_gap_between_levels_at_gamma_ev": 0.509, "failures": ["It gave no response to a field. Its gap in r²SCAN is under 0.25 eV, which is too narrow for a finite field."], "structure_from_the_learned_potential": {"cubic_cell_side_angstrom": 14.318, "positions_angstrom": {"Ge": [[6.091, 7.358, 7.116], [7.456, 1.072, 7.216], [3.586, 4.833, 9.55], [12.32, 10.566, 12.081], [5.087, 3.861, 13.969], [1.993, 12.928, 5.813], [14.293, 3.512, 9.171], [11.679, 4.687, 9.846], [4.596, 3.34, 11.546], [4.163, 12.813, 7.045], [6.012, 7.938, 0.46], [12.278, 1.042, 1.216], [12.929, 6.505, 13.271], [3.276, 9.556, 2.239], [6.729, 5.589, 0.199], [11.73, 2.43, 6.659], [13.739, 4.252, 2.562], [14.232, 12.085, 2.571], [14.171, 1.15, 4.831], [8.561, 6.965, 11.718], [8.004, 3.566, 7.926], [6.046, 0.14, 4.064], [8.609, 2.853, 1.373], [0.221, 3.614, 4.862], [9.621, 9.165, 3.923], [6.18, 8.382, 9.38], [6.058, 11.093, 6.372]], "In": [[9.807, 8.107, 7.991], [13.408, 10.688, 6.951], [9.432, 1.777, 3.768], [0.171, 8.276, 9.723], [9.094, 12.472, 11.416], [7.577, 1.151, 12.849], [4.21, 2.931, 3.299], [11.91, 0.459, 10.373], [0.544, 10.562, 13.156], [10.087, 5.965, 2.124], [3.975, 9.34, 12.181], [12.797, 8.108, 2.242], [2.65, 9.439, 7.618], [5.55, 14.181, 10.452], [10.855, 12.027, 0.927], [14.225, 2.966, 12.722], [6.678, 11.245, 1.014], [2.091, 1.049, 10.06]], "Se": [[6.638, 12.977, 12.539], [13.252, 13.051, 0.391], [11.506, 3.789, 1.835], [8.171, 7.421, 5.996], [0.751, 10.822, 9.029], [0.797, 9.984, 1.414], [3.349, 13.149, 9.407], [4.542, 10.082, 9.597], [14.267, 0.565, 11.522], [3.625, 7.99, 0.289], [10.131, 10.583, 13.185], [4.648, 8.895, 5.871], [8.29, 14.169, 5.268], [8.643, 4.96, 13.312], [5.231, 12.104, 4.222], [2.287, 2.91, 8.293], [11.032, 7.587, 0.286], [1.251, 10.679, 5.294], [6.304, 1.913, 0.679], [9.368, 5.802, 9.576], [3.255, 4.23, 0.981], [6.702, 2.365, 10.686], [3.582, 1.236, 12.199], [1.466, 8.342, 12.048], [13.32, 4.423, 6.809], [6.642, 9.629, 13.182], [2.389, 4.306, 4.985], [12.143, 0.44, 3.654], [10.774, 2.398, 9.009]], "Te": [[2.988, 12.041, 12.868], [12.53, 8.04, 7.348], [7.456, 5.001, 2.682], [8.381, 9.657, 9.859], [11.669, 11.941, 9.861], [10.296, 0.46, 12.739], [0.61, 6.394, 1.772], [9.638, 3.898, 5.737], [11.63, 4.111, 12.501], [6.513, 8.988, 2.739], [11.285, 6.983, 4.43], [9.404, 10.628, 6.17], [5.763, 6.62, 11.23], [11.411, 12.533, 6.381], [4.839, 0.997, 6.465], [0.073, 14.246, 7.156], [5.509, 4.799, 7.122], [11.875, 10.617, 3.139], [1.733, 6.84, 7.895], [1.966, 0.09, 3.6], [12.018, 8.081, 11.118], [3.918, 12.066, 1.223], [0.461, 2.196, 1.11], [1.17, 4.954, 11.257], [7.674, 13.254, 8.763], [8.484, 13.254, 1.71]]}}, "structure_relaxed_by_dft": {"cubic_cell_side_angstrom": 14.431, "positions_angstrom": {"Ge": [[6.14, 7.403, 7.211], [7.433, 1.164, 7.207], [3.458, 4.821, 9.692], [12.447, 10.702, 12.173], [5.063, 3.803, 14.103], [1.951, 13.018, 5.869], [14.372, 3.281, 9.086], [11.843, 4.659, 9.976], [4.309, 3.348, 11.779], [4.129, 12.859, 7.114], [5.938, 7.916, 0.489], [12.32, 1.282, 1.236], [13.252, 6.594, 13.282], [3.129, 9.725, 2.305], [6.655, 5.586, 0.11], [11.692, 2.376, 6.78], [13.851, 4.372, 2.657], [14.304, 12.367, 2.638], [14.284, 1.178, 4.799], [8.754, 7.081, 11.741], [7.893, 3.669, 7.928], [6.223, 0.065, 4.041], [8.612, 2.815, 1.205], [0.251, 3.626, 4.908], [9.646, 9.62, 4.062], [6.229, 8.268, 9.536], [6.15, 11.217, 6.393]], "In": [[10.033, 8.103, 8.126], [13.564, 10.699, 6.937], [9.487, 1.919, 3.734], [0.277, 8.405, 9.71], [9.086, 12.306, 11.517], [7.45, 0.952, 12.848], [4.386, 3.077, 3.446], [11.722, 0.36, 10.514], [0.513, 10.7, 13.305], [9.95, 6.064, 1.676], [3.927, 9.611, 12.393], [12.822, 8.127, 2.402], [2.79, 9.605, 7.627], [5.766, 13.998, 10.295], [11.018, 12.169, 0.983], [0.218, 2.901, 12.726], [6.853, 11.174, 0.979], [2.048, 0.932, 10.21]], "Se": [[6.413, 12.976, 12.599], [13.33, 13.321, 0.435], [11.548, 3.958, 2.299], [8.248, 7.56, 6.184], [0.832, 10.961, 8.993], [0.768, 10.18, 1.482], [3.394, 13.192, 9.516], [4.598, 9.997, 9.782], [14.175, 0.529, 11.506], [3.544, 8.146, 0.377], [10.371, 10.605, 13.437], [4.801, 9.025, 5.895], [8.439, 14.407, 5.305], [8.804, 5.134, 13.6], [5.674, 12.058, 4.132], [2.378, 2.812, 8.425], [11.42, 7.696, 0.203], [1.258, 10.783, 5.24], [6.287, 1.824, 0.611], [9.587, 5.786, 9.675], [3.366, 4.36, 1.143], [6.271, 2.183, 10.781], [2.912, 1.547, 12.606], [1.519, 8.493, 12.129], [13.404, 4.365, 6.867], [6.551, 9.534, 13.227], [2.413, 4.296, 5.147], [12.226, 0.515, 3.661], [10.793, 2.411, 9.145]], "Te": [[2.985, 12.24, 13.132], [12.728, 8.033, 7.204], [7.429, 4.896, 2.61], [8.409, 9.627, 9.921], [11.891, 12.003, 9.895], [10.212, 0.463, 12.909], [0.627, 6.551, 1.978], [9.655, 3.956, 5.851], [11.921, 4.174, 12.665], [7.288, 8.813, 2.493], [10.862, 7.161, 4.201], [9.591, 10.773, 6.481], [6.111, 6.352, 11.285], [11.616, 12.665, 6.486], [4.846, 0.903, 6.385], [0.053, 14.425, 7.153], [5.542, 4.848, 6.931], [12.036, 10.741, 3.253], [1.875, 6.976, 7.889], [1.993, 0.082, 3.663], [12.24, 8.218, 11.131], [4.083, 12.169, 1.325], [0.433, 2.374, 1.16], [0.99, 5.066, 11.04], [8.057, 13.559, 8.838], [8.56, 13.311, 1.655]]}}, "run_times": ["melt and quench on a learned NEP in LAMMPS, and an anneal on PET-MAD-S 1.6, 6 runs (100 atoms): 1,119 to 1,469 s each on 4 vCPUs (AMD EPYC).", "r²SCAN+rVV10 relaxation in VASP, 6 runs (100 atoms): 616 to 1,877 s each on 16 vCPUs (AMD EPYC).", "r²SCAN response to a field in VASP, 3 runs (100 atoms): 1,764 to 8,513 s each on 16 vCPUs (AMD EPYC).", "r²SCAN+rVV10 force constants in VASP, 2 runs (100 atoms): 509 to 758 s each on 16 vCPUs (AMD EPYC).", "r²SCAN+rVV10 elastic constants in VASP, 6 runs (100 atoms): 638 to 2,024 s each on 16 vCPUs (AMD EPYC, Intel Xeon).", "HSE06 levels in VASP, 4 runs (100 atoms): 159 to 341 s each on 16 vCPUs (AMD EPYC).", "r²SCAN optical spectrum in VASP, 4 runs (100 atoms): 400 to 593 s each on 16 vCPUs (AMD EPYC, Intel Xeon).", "r²SCAN response to a field in VASP, with no result: 130 s on 16 vCPUs (AMD EPYC)."]}